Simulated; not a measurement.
{"formula": "HfZr8Co2", "space_group": "P-1", "property": "electric field gradients and quadrupole couplings", "method": {"name": "r²SCAN", "program": "dft", "known_error": "In our tests on 74 crystals, 83 quadrupole couplings of various elements lay typically 10% from the measured ones, and within 25% four times in five, though small ones can be far off."}, "notes": ["The gradients are for atoms at rest. Vzz is the tensor's principal value of largest size. A coupling is the size of eQVzz/h, for the isotope's tabulated quadrupole moment Q (Stone, IAEA, INDC(NDS)-0833, 2021). A site's number counts its element's sites in the structure's order.", "Spin–orbit coupling is left out, which can move the gradients at and beside Hf. In our tests it moved some heavy elements' by next to nothing, and Bi's in Bi₂Se₃ by over half.", "The remaining notes are on the crystal's structure and ground state.", "r²SCAN puts the magnetic metals Cr, Fe and Co too low in energy beside many of their compounds, so one that has been made can seem unstable, most of all where that element is among its competing phases."], "caution": "Some of these results are doubtful; see the notes after them.", "structure": {"cell": {"a": 5.517, "b": 6.069, "c": 7.826, "alpha": 111.01, "beta": 107.29, "gamma": 93.52}, "sites": [["Hf", "1a", 0, 0, 0], ["Zr", "2i", 0.2309, 0.0762, 0.4427], ["Zr", "2i", 0.2438, 0.3563, 0.8588], ["Zr", "2i", 0.2559, 0.5172, 0.3268], ["Zr", "2i", 0.3592, 0.8278, 0.7658], ["Co", "2i", 0.3148, 0.7674, 0.1316]], "relaxed_in": "r²SCAN", "starting_structure": "a calculated one from the Alexandria database"}, "values": {"sites": {"Hf": {"Vzz_1e21_V_per_m2": -14.4, "asymmetry": 0.77, "isotope": "177Hf", "quadrupole_coupling_size_MHz": 1172, "highest_NQR_line_MHz": 235}, "Zr1": {"Vzz_1e21_V_per_m2": 3.62, "asymmetry": 0.65, "isotope": "91Zr", "quadrupole_coupling_size_MHz": 15.4, "highest_NQR_line_MHz": 4.32}, "Zr2": {"Vzz_1e21_V_per_m2": -3.48, "asymmetry": 0.97, "isotope": "91Zr", "quadrupole_coupling_size_MHz": 14.8, "highest_NQR_line_MHz": 3.94}, "Zr3": {"Vzz_1e21_V_per_m2": 4.12, "asymmetry": 0.94, "isotope": "91Zr", "quadrupole_coupling_size_MHz": 17.5, "highest_NQR_line_MHz": 4.68}, "Zr4": {"Vzz_1e21_V_per_m2": -6.43, "asymmetry": 0.67, "isotope": "91Zr", "quadrupole_coupling_size_MHz": 27.4, "highest_NQR_line_MHz": 7.65}, "Co": {"Vzz_1e21_V_per_m2": -4.71, "asymmetry": 0.99, "isotope": "59Co", "quadrupole_coupling_size_MHz": 47.8, "highest_NQR_line_MHz": 9.18}}}, "ground_state": {"method": "r²SCAN", "program": "dft", "energy_above_hull_meV_per_atom": 110, "magnetic_order": "none"}, "notes_on_the_results": {"notes": ["By Löwdin's projections, Co's d orbitals hold 7.90 electrons, and dxy + dx²−y² − (dxz + dyz)/2 − dz² is −0.02, with z along the axis of Vzz. These counts move charge from anions to cations, so they compare only between sites with like neighbours, and to about 0.03 electron. A positive imbalance makes Vzz more positive, but uneven p orbitals, which aren't counted, often outweigh it.", "At Hf, Zr1, Zr2, Zr3 and Zr4, a coarser mesh of k-points may change the gradient by up to a quarter, or by 0.04 × 10²¹ V/m² where it is small.", "Where the asymmetry is near 1, Vzz's sign and axis say little."]}, "run_times": {"this_property": ["r²SCAN single point with electric field gradients, 2 runs (11 atoms): 30 s (384 k-points) and 73 s (864 k-points) on 16 vCPUs.", "r²SCAN single point (11 atoms, 384 k-points): 33 s on 16 vCPUs (AMD EPYC).", "Together these used 36 vCPU-minutes."]}}